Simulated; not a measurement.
{"formula": "Pd13Zn2", "space_group": "P-1", "property": "magnetic ground state among collinear orders", "method": {"name": "r²SCAN", "program": "dft", "known_error": "On metals with no moment on V to Ni or in an f shell in our tests, it told rightly whether a magnet has a net moment or is an antiferromagnet in 4 of 7, gave moments to 7 of 18 that have no magnetic order, and made weak magnets' moments several times too large. Its competing phases and elements may have used any of our builds. Put on one zero, their energies agreed within 0.13 meV per atom in nine of ten, but about one magnetic run in fifty ended in another state."}, "notes": ["The moments are spins alone, and a site's is that within a sphere whose radius is about 0.4 of its atom's shortest bond.", "A label such as Pd1 counts that element's sites, in the structure's order."], "caution": "Some of these results are doubtful; see the notes after them.", "structure": {"cell": {"a": 4.782, "b": 6.739, "c": 7.28, "alpha": 71.12, "beta": 84.17, "gamma": 89.43}, "sites": [["Pd", "1a", 0, 0, 0], ["Pd", "2i", 0.137, 0.2554, 0.2112], ["Pd", "2i", 0.1978, 0.4013, 0.8008], ["Pd", "2i", 0.2654, 0.5306, 0.401], ["Pd", "2i", 0.3333, 0.667, 0.999], ["Pd", "2i", 0.3831, 0.8074, 0.5963], ["Pd", "2i", 0.4706, 0.9305, 0.2023], ["Zn", "2i", 0.0695, 0.1408, 0.6055]], "relaxed_in": "r²SCAN", "starting_structure": "a calculated one from the Alexandria database"}, "values": {"magnetic_order": "ferromagnetic", "kind_of_order_is_decided_in_this_method": false, "net_moment_μB_per_formula_unit": 2.42, "magnetisation_T": 0.13, "site_moments_μB": {"Pd1": 0.19, "Pd2": 0.19, "Pd3": 0.22, "Pd4": 0.2, "Pd5": 0.24, "Pd6": 0.16, "Pd7": 0.19}, "spin_polarisation_at_fermi_level_percent": -43, "list_of_orders": [{"order": "parallel spins", "energy_meV_per_magnetic_atom": 0}, {"order": "no moments", "energy_meV_per_magnetic_atom": 1.8}]}, "ground_state": {"method": "r²SCAN", "program": "dft", "energy_above_hull_meV_per_atom": 14}, "notes_on_the_results": {"notes": ["By their coarse meshes of k-points, the list's energies can be several meV off.", "The polarisation is averaged over about 0.1 eV, and is negative since it favours the minority spin.", "The magnetic order is undecided, since the lowest states are too close to rank with confidence. One of them has no moments, and the values are for another. DFT often gives a metal weak moments that the real one lacks, so this one's may not be real.", "This is the lowest state found from ten collinear starts. The list's distances and energies, per Pd, are from rougher runs with fewer k-points, on the structure relaxed from parallel spins. With the full k-points, and relaxed only where that promised a gain, the best other state lies 2.0 meV per Pd higher."]}}